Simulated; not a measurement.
{"formula": "Ca3Zn4Al7", "space_group": "C2/m", "property": "orbital make-up of the electronic states", "method": {"name": "r²SCAN, with Löwdin's projections of the states", "program": "our DFT code", "known_error": "In our tests on 61 crystals, our DFT code and VASP agreed within 0.05 eV on a centre and 1 point on a share nine times in ten, but another choice of orbitals often changes a share by 10 to 60% of itself, and typically moves a centre by 0.1 eV, or by 0.3 for an early metal's d and 0.7 for a metal's p."}, "notes": ["Our DFT code projects the states on free atoms' orbitals, made orthogonal by Löwdin's method, and our own script averages over energy, so counts and shares are approximate.", "A shell's centre is the mean energy of the middle 80% of its filled states, over all its element's atoms, and its marks are the means around their 10% and 90% points. Its count includes its share of the bonds, so a formally empty shell has one too.", "In our tests against measurement (in arXiv:1505.05245 and arXiv:2007.11150), r²SCAN put the d states of Zn and Cd 1.6 to 3.2 eV too high.", "Energies are from the Fermi level, and states are counted down to −17 eV. A shell may have gaps between its marks, so its centre is a mean and needn't be a level. Weight in a distant band can pull a mark far out, and the centre too.", "Densities of states are of both spins, and are converged to about 5%, except beside narrow peaks and in dips. Those at the Fermi level are averaged over about 0.1 eV, so beside a steep edge they take in its tail.", "The rest of the states lies in shells that aren't named, such as most elements' outer s, or in no orbital, as between the atoms. Most metals' empty p shells aren't projected on, so their neighbours' counts and shares take in part of that weight.", "The empty d shell of Ca is projected on for the shares, and not for the counts.", "The d shell of Ca is wide enough to take in part of the neighbours' states, so its weight at the Fermi level can be too high."], "structure": {"cell": {"a": 15.932, "b": 4.244, "c": 9.896, "beta": 127.03}, "sites": [["Ca", "2a", 0, 0, 0], ["Ca", "4i", 0.3073, 0, 0.3021], ["Zn", "4i", 0.1272, 0, 0.8427], ["Zn", "4i", 0.3419, 0, 0.7267], ["Al", "2c", 0, 0, 0.5], ["Al", "4i", 0.1571, 0, 0.4261], ["Al", "4i", 0.3323, 0, 0.9809], ["Al", "4i", 0.4934, 0, 0.6997]], "relaxed_in": "r²SCAN", "starting_structure": "a calculated one from the Alexandria database"}, "values": {"filled_shells": {"Zn 3d": {"electrons_per_atom": 9.9, "centre_eV": -7.74, "lower_mark_eV": -8.0, "upper_mark_eV": -7.5}, "Al 3p": {"electrons_per_atom": 2.8, "centre_eV": -3.02, "lower_mark_eV": -7.1, "upper_mark_eV": -0.6}}, "states_at_the_fermi_level_per_eV_per_atom": 0.33, "mean_states_per_eV_per_atom_in_ranges_from_the_fermi_level": {"−1.5 to 0 eV": 0.38, "−0.3 to 0 eV": 0.32, "0 to 0.3 eV": 0.34, "0 to 1.5 eV": 0.32}, "shares_at_the_fermi_level_percent": {"Al 3p": 47, "Ca 3d": 25, "Zn 3d": 1, "the rest": 26}, "states_at_the_fermi_level_per_eV_per_atom_of_its_element": {"Ca 3d": 0.4, "Zn 3d": 0.012, "Al 3p": 0.32}}, "ground_state": {"method": "r²SCAN", "program": "our DFT code", "energy_above_hull_meV_per_atom": 47, "magnetic_order": "none"}, "notes_on_the_results": {"notes": ["Within 1.5 eV of the Fermi level the density of states, per eV and atom and averaged over about 0.1 eV, is highest (0.47) at the lower end of that range. Within 1.5 eV of the Fermi level it is lowest (0.28) at +1.25 eV."]}, "run_times": {"this_property": ["Our DFT code, r²SCAN single point with density of states, 2 runs (14 atoms, 9×9×9 k-mesh, 17×17×17 k-mesh for the density of states): 2.2 min each on 16 vCPUs (AMD EPYC).", "Of these, the runs added for the analysis of the shells (methods run: r²SCAN) used 35 vCPU-minutes.", "Of these, the runs added for the analysis of the Fermi level (methods run: r²SCAN) used 35 vCPU-minutes.", "A calculation may also rest on runs that weren't added for it."]}}